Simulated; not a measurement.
{"formula": "Al3.75Co0.25C3", "space_group": "R-3m", "property": "random alloy", "of": {"alloy": "(Al1-xCox)4C3", "x": 0.062}, "method": {"name": "r²SCAN on a special quasirandom cell of 56 atoms, at 0 K and without the entropy of mixing; the gap is HSE06's without spin–orbit coupling, from that cell's highest filled level to its lowest empty one", "program": "The DFT code, and icet 4.0 for the arrangement", "known_error": "In our tests on 44 magnetic insulators of 3d metals, HSE06 missed the measured gap, mostly an edge of absorption, by 0.7 eV on average, and was usually too wide."}, "notes": ["The gap is that of one small arrangement, whose outermost levels may lie on a few atoms, so it can differ in a larger cell.", "In our tests two codes' mixing energies differed by up to 1.3 meV per atom, which here would be 0.04 eV in the interaction parameter.", "HSE06 can hold up the moments of an open d shell, and open a false gap in a compound that is really a metal, or make a real gap far too wide.", "The cell holds only 2 Co atoms, so it is a rough stand-in for a random alloy.", "The distances are means over each shared site's 4 nearest atoms.", "Co could take 2 kinds of site, and which it prefers wasn't sought.", "r²SCAN puts the magnetic metals Cr, Fe and Co too low in energy beside many of their compounds, so one that has been made can seem unstable, most of all where that element is among its competing phases. In our tests, the formation energies of CoSb, Co₂P, Zr₂Co, HfCo₂, FeGe, FeSi and Cr₃Si lay about 0.1 to 0.2 eV per atom above measured ones, but those of Pt's alloys with Cr or Fe (CrPt₃, FePt, FePt₃ and Fe₃Pt) lay about as far below."], "caution": "Some of these results are doubtful; see the notes after them.", "structure": {"cell": {"a": 3.33, "c": 24.958}, "sites": [[{"Al": 0.938, "Co": 0.062}, "6c", 0, 0, 0.1302], [{"Al": 0.938, "Co": 0.062}, "6c", 0, 0, 0.2945], ["C", "3a", 0, 0, 0], ["C", "6c", 0, 0, 0.2169]], "relaxed_in": "r²SCAN", "starting_structure": "one between the relaxed Al4C3 and Co4C3, both begun in the structure of Al4C3, which is a measured one from the Crystallography Open Database"}, "values": {"band_gap_eV": 0.91, "mixing_energy_meV_per_atom": 50.0, "interaction_parameter_eV_per_shared_site": 1.495, "formation_energy_eV_per_atom": -0.128, "net_spin_moment_μB_per_atom": 0.07, "mean_sizes_of_spin_moments_in_atomic_spheres_μB": {"Co": 1.5}, "density_g_per_cm3": 3.16, "volume_Å3_per_atom": 11.41, "volume_above_vegards_law_percent": 1.0, "mean_nearest_neighbour_distances_Å": {"Al–C": 2.05, "Co–C": 2.06}}, "ground_state": {"method": "r²SCAN", "program": "dft", "energy_above_hull_meV_per_atom": 103}, "notes_on_the_results": {"notes": ["Those differ slightly, which adds to the error of any difference between the runs, and can by itself fail a check.", "Among measured and predicted phases the hull is of Al4C3 (R-3m), CoAl (Pm-3m) and C, and lies 53 meV per atom below the end members in this structure, from which the mixing energy is taken.", "Neither end member was found to have moments, and the cell was started with parallel spins on Co. Another cell, which was started without spin, gave a mixing energy of 77.8 meV per atom, at x = 0.0625. No other start was tried, so a lower state may exist.", "The structure is the supercell's average, in Al4C3's symmetry, and the atoms lie up to 0.12 Å from its sites. A learned potential took the relaxation's first steps, and DFT finished it.", "The formation energy is relative to fcc Al, ferromagnetic fcc Co (lower in r²SCAN than its usual form) and graphite."]}, "run_times": {"this_property": ["r²SCAN single point, 2 runs (7 atoms): 3 s (121 k-points, spin-polarised) and 3 s (578 k-points) on 4 vCPUs (AMD EPYC).", "r²SCAN relaxation (7 atoms, 121 k-points, 5 steps): 3 s on 4 vCPUs (AMD EPYC).", "r²SCAN single point with band energies, 2 runs (7 atoms, 121 k-points): 3 s (bands at 95 k-points) and 9 s (bands at 22 k-points) on 4 vCPUs.", "The learned potential PET-OMat, first guess at the structure, which DFT may not use (7 atoms): 11 s on 4 vCPUs (AMD EPYC).", "r²SCAN single point, 14 runs: from 5 s (7 atoms, 784 k-points, light settings) to 29 s (14 atoms, 289 k-points, spin-polarised, light settings) on 4 vCPUs, summing to 3.2 min.", "r²SCAN single point, 5 runs: from 12 s (14 atoms, 392 k-points, spin-polarised, light settings) to 5.0 min (56 atoms, 150 k-points, spin-polarised) on 16 vCPUs (Intel Xeon), summing to 8.4 min.", "r²SCAN relaxation, 4 runs (7 atoms): from 7 s (722 k-points, 8 steps) to 38 s (200 k-points, spin-polarised, 9 steps) on 4 vCPUs, summing to 86 s.", "r²SCAN relaxation, 2 runs (56 atoms, 72 k-points): 2.8 min (7 steps) and 3.9 min (spin-polarised, 6 steps) on 16 vCPUs.", "r²SCAN single point (7 atoms, 98 k-points, spin-polarised): 42 s on 4 vCPUs (AMD EPYC).", "r²SCAN single point with band energies (7 atoms, 784 k-points, bands at 324 k-points): 16 s on 4 vCPUs (Intel Xeon).", "r²SCAN single point with band energies, 3 runs (56 atoms, 150 k-points, spin-polarised): from 3.6 min (bands at 127 k-points) to 5.3 min (bands at 52 k-points) on 16 vCPUs, summing to 14 min.", "The learned potential PET-OMat, relaxations of the shaken end members, with the choice of their supercell (56 atoms): 14 s on 4 vCPUs (Intel Xeon).", "icet and the learned potential PET-OMat, search for a special quasirandom structure, and its relaxation to start DFT from (56 atoms): 24 s on 4 vCPUs (Intel Xeon).", "r²SCAN relaxation, unconverged, 2 runs (56 atoms, 72 k-points): 4.1 min (7 steps) and 4.2 min (6 steps) on 16 vCPUs (Intel Xeon).", "HSE06 single point with band energies (56 atoms, 18 k-points, bands at 4 k-points, spin-polarised): 4.2 min on 32 vCPUs (Intel Xeon).", "HSE06 single point (56 atoms, 18 k-points, spin-polarised): 3.2 min on 32 vCPUs (Intel Xeon).", "Together these used 14 vCPU-hours.", "Its runs, timed or not, include those on its pure end members."]}}